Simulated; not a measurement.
{"material": "amorphous Zr₆₆.₇Co₁₆.₆Fe₁₆.₆", "nominal_atomic_percent": {"Co": 16.6, "Fe": 16.6, "Zr": 66.7}, "how_its_cells_were_made": "The learned potential PET-OMat-S 1.0 cooled 6 melts of about 96 atoms (starting temperature 1700 to 2000 K) at 13 to 15 K/ps, with its pressure corrected to DFT's, to 45% of their starting temperature, and then to 300 K in a few ps. VASP, in r²SCAN at one k-point, with collinear spin from a ferromagnetic start, then relaxed each glass's atoms and volume at 0 K. So fast a quench leaves more disorder than a real glass has, and the composition may really crystallise or unmix.", "cell": "Number 6 of 6. One cell's values scatter about the glass's.", "atoms_in_the_cell": {"Co": 16, "Fe": 16, "Zr": 65}, "structure": {"method": "A learned potential's quench, relaxed in r²SCAN by VASP.", "cubic_cell_side_angstrom": 12.269, "positions_angstrom": {"Co": [[4.68, 8.75, 0.09], [8.74, 3.17, 2.16], [7.9, 7.5, 6.9], [8.9, 8.06, 1.49], [12.17, 1.67, 8.1], [4.5, 10.88, 8.35], [0.82, 4.01, 4.96], [2.31, 5.34, 10.98], [9.99, 10.6, 8.89], [5.81, 4.1, 9.32], [9.26, 11.69, 1.26], [10.88, 11.22, 5.01], [5.96, 3.1, 5.33], [1.93, 10.43, 9.47], [6.65, 2.05, 3.08], [7.36, 9.1, 5.17]], "Fe": [[6.39, 6.67, 9.09], [3.37, 12.04, 6.7], [8.41, 11.14, 5.35], [5.5, 6.26, 1.3], [5.71, 7.11, 4.93], [11.27, 6.21, 4.86], [4.2, 6.25, 3.27], [11.47, 11.84, 0.02], [7.11, 2.57, 10.53], [8.84, 3.2, 11.98], [7.66, 10.62, 10.45], [3.52, 6.94, 5.96], [10.82, 4.23, 12.08], [0.41, 7.48, 11.39], [1.39, 9.38, 2.58], [4.47, 3.15, 3.12]], "Zr": [[6.88, 0.85, 5.91], [8.74, 6.86, 4.48], [4.53, 1.3, 1.18], [4.67, 2.42, 7.56], [2.75, 7.54, 1.13], [9.18, 0.43, 10.39], [2.52, 8.03, 10.17], [1.77, 3.55, 8.45], [8.91, 5.57, 1.53], [10.34, 6.77, 11.37], [4.71, 6.05, 11.15], [3.24, 8.65, 4.19], [0.94, 6.4, 6.66], [0.64, 5.32, 0.62], [8.61, 3.51, 4.94], [11.47, 7.68, 2.01], [4.27, 1.1, 4.39], [11.35, 3.64, 6.58], [7.3, 7.52, 11.96], [3.57, 4.44, 5.25], [0.08, 8.88, 4.78], [2.56, 9.31, 7.24], [0.32, 11.34, 6.98], [1.59, 0.35, 0.85], [11.16, 4.11, 3.2], [9.8, 6.0, 7.48], [6.55, 5.25, 6.69], [3.73, 11.13, 11.37], [0.21, 5.68, 9.56], [6.73, 10.4, 0.47], [5.5, 9.13, 10.03], [4.03, 2.92, 10.71], [3.76, 5.82, 8.28], [10.5, 3.15, 9.6], [6.33, 3.85, 0.51], [8.08, 5.1, 10.16], [7.87, 2.68, 8.04], [8.6, 8.3, 9.28], [12.13, 12.04, 9.95], [5.49, 8.25, 7.27], [7.53, 10.84, 7.95], [11.94, 8.84, 9.12], [6.29, 8.34, 2.69], [9.93, 9.27, 6.56], [3.73, 10.61, 1.98], [1.78, 1.88, 6.14], [9.89, 9.78, 11.84], [2.64, 0.66, 9.13], [5.9, 0.42, 9.82], [0.92, 9.87, 12.13], [1.76, 2.61, 2.98], [1.45, 6.09, 3.59], [11.66, 11.1, 2.45], [0.89, 2.75, 11.25], [9.95, 0.51, 7.13], [10.83, 1.79, 0.94], [11.77, 1.2, 4.52], [6.42, 4.87, 3.38], [7.55, 1.05, 0.61], [9.04, 9.84, 3.18], [6.46, 11.63, 3.14], [3.46, 4.44, 1.27], [9.06, 0.83, 3.45], [5.25, 10.57, 5.56], [1.87, 11.56, 4.35]]}}, "density": {"method": "The volume that VASP's r²SCAN gave after the learned potential's quench.", "known_error": "Against 31 measured amorphous metals it was 3% high on average, and its root-mean-square error in a change was 9%.", "g_per_cm3": 6.98}}